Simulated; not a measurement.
{"formula": "Cs4NaPu3O12", "space_group": "Im-3m", "property": "band gap", "method": {"name": "HSE06, without phonons or spin–orbit coupling", "program": "dft", "known_error": "We have no test on such magnets, and in our tests on four magnetic dioxides of actinides HSE06 missed the measured gap by 0.3 eV on average."}, "notes": ["The least direct gap is taken within one spin.", "Spin–orbit coupling, which is left out, splits a partly filled f shell, and may change this gap markedly.", "The remaining notes are on the crystal's structure and ground state.", "A partly filled 5f shell has several states in r²SCAN, and a calculation can end in one that is up to 0.1 eV per atom above the lowest, with another gap and another ranking of the magnetic orders.", "r²SCAN puts the filled 5f levels of plutonium too high and the empty ones too low, so the real gap may be much wider than r²SCAN's, as it was by 1.5 to 2 eV in our tests of three dioxides.", "r²SCAN can choose the wrong magnetic order, or give one to a crystal that really has none."], "caution": "The crystal's structure or ground state is in some doubt; see the notes after the results.", "structure": {"cell": {"a": 8.832}, "sites": [["Cs", "8c", 0.25, 0.25, 0.25], ["Na", "2a", 0, 0, 0], ["Pu", "6b", 0, 0.5, 0.5], ["O", "12d", 0.25, 0, 0.5], ["O", "12e", 0.2912, 0, 0]], "relaxed_in": "r²SCAN", "starting_structure": "a calculated one from the Alexandria database"}, "values": {"band_gap_eV": 2.24, "gap_type": "indirect", "valence_top_at": "N", "conduction_bottom_at": "Γ", "least_direct_gap_eV": 2.31, "least_direct_gap_at": "Γ", "band_gap_with_spin_orbit_eV": null}, "ground_state": {"method": "r²SCAN", "program": "dft", "energy_above_hull_meV_per_atom": 2, "band_gap_eV": 0.62, "band_gap_with_spin_orbit_eV": 0.51, "magnetic_order": "ferrimagnetic", "kind_of_order_is_decided_in_this_method": false}, "notes_on_the_results": {"notes": ["Both edges belong to the majority spin.", "HSE06 with spin–orbit coupling isn't set up here for magnets. The change that the coupling makes in r²SCAN would leave a gap of 2.12 eV, but what it does to this partly filled shell there needn't hold in HSE06.", "The remaining notes are on the crystal's structure and ground state.", "The ground state's moments on plutonium are the spins alone, without the orbital moments that spin–orbit coupling brings. The real moments on plutonium, and their order, may be quite different, or they may vanish.", "The magnetic order is undecided, since the lowest states are too close to rank with confidence.", "A distortion to a lower symmetry strains the crystal by up to 0.5% and shifts atoms by up to 0.10 Å, which is averaged out in the structure that is given."]}, "run_times": {"this_property": ["HSE06 single point with band energies, 2 runs (20 atoms, 3×3×3 k-mesh, bands at 5 k-points, spin-polarised): 6.7 to 7.1 min each on 16 vCPUs (AMD EPYC).", "PBEsol+U single point, 2 runs (20 atoms, 8 k-points, spin-polarised): 23 to 33 s each on 4 vCPUs (Intel Xeon).", "PBEsol+U search for the lowest filling of the orbitals (20 atoms, 8 k-points, spin-polarised, light settings): 86 s on 4 vCPUs (Intel Xeon).", "Together these used 3.8 vCPU-hours."]}}